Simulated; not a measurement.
{"formula": "RuGe", "space_group": "P2_13", "property": "relaxed structure and ground state", "method": {"name": "PBEsol", "program": "VASP 6.6.1", "in_general": "The crystal is relaxed with density functional theory in VASP, a plane-wave PAW code, using PBEsol, a GGA functional, with spin. DFT starts from a learned potential's guess (PET-MAD or PET-OMat) where that lies near the starting structure, and from the starting structure too where the guess goes far. A few collinear magnetic orders are tried wherever a moment survives, and the relaxation keeps the starting symmetry unless such an order lowers it. All this is at 0 K, for perfectly ordered crystals, without zero-point energy, spin–orbit coupling, a Hubbard U or long-range dispersion forces. VASP gives the energies, forces and stresses, and our own optimiser moves the atoms and the cell, with the stress corrected for the finite cutoff."}, "structure": {"cell": {"a": 4.832}, "sites": [["Ru", "4a", 0.3704, 0.3704, 0.3704], ["Ge", "4a", 0.6628, 0.6628, 0.6628]], "relaxed_in": "PBEsol", "starting_structure": "a calculated one from the Materials Project", "before_relaxation": {"space_group": "P2_13", "cell": {"a": 4.857}, "sites": [["Ru", "4a", 0.3725, 0.3725, 0.3725], ["Ge", "4a", 0.664, 0.664, 0.664]]}}, "values": {"volume_Å3_per_atom": 14.1, "density_g_per_cm3": 10.23, "formation_energy_eV_per_atom": -0.309, "band_gap_eV": 0.14, "least_direct_gap_eV": 0.25, "magnetic_order": "none"}, "notes_on_the_results": {"notes": ["Relaxed RuGe: space group P2_13, 8 atoms in the primitive cell, 14.10 Å³ per atom, 10.23 g/cm³", "Neighbours: Ru has 7 Ge (1 at 2.45, 3 at 2.47 and 3 at 2.77 Å) and 6 Ru at 2.96 Å. Ge has 7 Ru (1 at 2.45, 3 at 2.47 and 3 at 2.77 Å). The shortest Ge–Ge distance is 3.00 Å.", "Formation energy: −0.309 eV per atom, from hcp Ru (space group P6_3/mmc) and Ge (space group Fd-3m).", "Magnetism: no moments survive from a start with parallel spins.", "Band gap (PBEsol): 0.14 eV, indirect, from a point near k = (0.2, 0, 0) to a point near k = (0.27, 0.25, 0). The least direct gap is 0.25 eV, at a point near k = (0.27, 0.21, 0). Here k is in the reciprocal axes of the conventional cell."]}, "run_times": {"this_calculation": ["VASP, PBEsol single point, 3 runs (8 atoms): from 21 s (250 k-points) to 41 s (54 k-points, spin-polarised, light settings) on 16 vCPUs, summing to 84 s.", "The learned potential PET-OMat, finite-difference Hessian to precondition DFT's relaxation (8 atoms): 9 s on 4 vCPUs (AMD EPYC).", "VASP, PBEsol relaxation (8 atoms, 5×5×5 k-mesh, 4 steps): 71 s on 16 vCPUs (AMD EPYC).", "VASP, PBEsol single point with band energies (8 atoms, 250 k-points, bands at 133 k-points): 1.8 min on 16 vCPUs (Intel Xeon).", "Together these used 71 vCPU-minutes."]}}